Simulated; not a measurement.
{"formula": "V2P2O7", "space_group": "C2/m", "property": "altermagnetism and spin splitting", "method": {"name": "r²SCAN+U (U = 1 eV on V)", "program": "dft", "known_error": "Its classing of a given order agreed with a second analysis for all 137 antiferromagnets in our tests, so it is as sure as the calculated order and structure."}, "notes": ["The remaining notes are on the crystal's structure and ground state.", "In our tests on oxides, the gap in r²SCAN with a U missed measured ones by 0.5 eV on average, and was about as often too wide as too narrow.", "r²SCAN+U can choose the wrong magnetic order, or give one to a crystal that really has none."], "caution": "The crystal's structure or ground state is in some doubt; see the notes after the results.", "structure": {"cell": {"a": 6.56, "b": 8.458, "c": 4.532, "beta": 100.98}, "sites": [["V", "4g", 0, 0.3149, 0], ["P", "4i", 0.2193, 0, 0.4102], ["O", "2c", 0, 0, 0.5], ["O", "4i", 0.3698, 0, 0.711], ["O", "8j", 0.2316, 0.1503, 0.229]], "relaxed_in": "r²SCAN+U (U = 1 eV on V)", "starting_structure": "a calculated one from the Alexandria database"}, "values": {"is_altermagnet": false, "largest_spin_moment_within_a_sphere_μB": 2.27}, "ground_state": {"method": "r²SCAN+U", "program": "dft", "energy_above_hull_meV_per_atom": 23, "magnetic_order": "antiferromagnetic"}, "notes_on_the_results": {"notes": ["In the calculated order, spins are opposed in all of the V–V pairs at 3.13 Å and in all at 3.46 Å. The real crystal's pattern can be another.", "It isn't an altermagnet, since a translation takes one spin's atoms to the other's, which makes the two spins' bands the same at every k-point. None of the orders that were searched is one.", "The remaining notes are on the crystal's structure and ground state.", "Another structure of this formula, one from the Materials Project in space group P2_1/c, lies 7 meV per atom below the crystal."]}}